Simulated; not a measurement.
{"formula": "BaNi2Ge", "space_group": "R-3m", "property": "electric field gradients and quadrupole couplings", "method": {"name": "r²SCAN", "program": "our DFT code", "known_error": "In our tests on 74 crystals, 83 quadrupole couplings of various elements lay typically 10% from the measured ones, and within 25% four times in five, though small ones can be far off."}, "notes": ["The gradients are for atoms at rest. Vzz is the tensor's principal value of largest size. A coupling is the size of eQVzz/h, for the isotope's tabulated quadrupole moment Q (Stone, IAEA, INDC(NDS)-0833, 2021).", "The gradient at Ni is less sure than the known error says. In our repeats of gradients over 0.3 × 10²¹ V/m² that passed our other checks, our DFT code's and VASP's sizes differed by over a quarter at 17 of 48 sites of Ni and 12 of 44 of Ir, against 4% of all others."], "caution": "Some of these results are doubtful; see the notes after them.", "structure": {"cell": {"a": 4.128, "c": 16.642}, "sites": [["Ba", "3a", 0, 0, 0], ["Ni", "6c", 0, 0, 0.1865], ["Ge", "3b", 0, 0, 0.5]], "relaxed_in": "r²SCAN", "starting_structure": "a calculated one from the Alexandria database"}, "values": {"sites": {"Ba": {"Vzz_1e21_V_per_m2": -21.6, "asymmetry": 0.0, "Vzz_axis": "along c (towards a neighbouring Ni)", "isotope": "137Ba", "quadrupole_coupling_size_MHz": 123, "highest_NQR_line_MHz": 61.5}, "Ni": {"Vzz_1e21_V_per_m2": 3.9, "asymmetry": 0.0, "isotope": "61Ni", "quadrupole_coupling_size_MHz": 15.3, "highest_NQR_line_MHz": 7.64}, "Ge": {"Vzz_1e21_V_per_m2": 11.5, "asymmetry": 0.0, "isotope": "73Ge", "quadrupole_coupling_size_MHz": 54.6, "highest_NQR_line_MHz": 9.1}}}, "ground_state": {"method": "r²SCAN", "program": "our DFT code", "energy_above_hull_meV_per_atom": 36, "magnetic_order": "none"}, "notes_on_the_results": {"notes": ["At Ni and Ge, a coarser mesh of k-points may change the gradient by up to a quarter, or by 0.04 × 10²¹ V/m² where it is small.", "The remaining notes are on the crystal's structure and ground state.", "Another structure of this formula, one from Alexandria in space group Pmmn, lies 17 meV per atom below the crystal."]}, "run_times": {"this_property": ["Our DFT code, r²SCAN single point with electric field gradients (4 atoms, 12,544 k-points): 17 s on 16 vCPUs (AMD EPYC).", "Our DFT code, r²SCAN single point with electric field gradients (4 atoms, 5,324 k-points): 30 s on 4 vCPUs (AMD EPYC).", "Together these used 6.5 vCPU-minutes."]}}